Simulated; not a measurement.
{"formula": "CrO(SO4)", "space_group": "Pnma", "property": "magnetic moments under pressure", "method": {"name": "r²SCAN+U (U = 1 eV on Cr), from cells of slightly less and more volume with the shape and atoms relaxed, at 0 K", "program": "dft", "known_error": "In our tests of r²SCAN on three strongly magnetic metals, the net moment's fall with pressure was within 12% of the measured one in two of them, but three times too small in YFe₂, and in 29 crystals whose d ln m/d ln V was 1 or more, another meta-GGA found no magnetic order in half, and typically differed by a factor of two in the rest."}, "notes": ["The remaining notes are on the crystal's structure and ground state.", "r²SCAN+U can choose the wrong magnetic order, or give one to a crystal that really has none."], "caution": "Some of these results are doubtful; see the notes after them.", "structure": {"cell": {"a": 6.927, "b": 6.264, "c": 7.217}, "sites": [["Cr", "4c", 0.126, 0.25, 0.2449], ["S", "4c", 0.3725, 0.25, 0.6292], ["O", "4c", 0.0528, 0.25, 0.9828], ["O", "4c", 0.1981, 0.25, 0.5127], ["O", "4c", 0.377, 0.25, 0.1925], ["O", "8d", 0.1267, 0.5647, 0.2542]], "relaxed_in": "r²SCAN+U (U = 1 eV on Cr)", "starting_structure": "a guess, made by putting other elements into another crystal's structure, and relaxing or resizing it with learned potentials"}, "values": {"hydrostatic_bulk_modulus_GPa": 66.1}, "ground_state": {"method": "r²SCAN+U", "program": "dft", "energy_above_hull_meV_per_atom": 63, "magnetic_order": "antiferromagnetic", "kind_of_order_is_decided_in_this_method": false}, "notes_on_the_results": {"notes": ["With 2% less and more volume (steps of 0.02 in ln V), and the shape and atoms relaxed, in the same magnetic order, the pressure changes by +1.40 and −1.25 GPa, which is a bulk modulus of 66.1 GPa. Each 1% of volume changes a by 0.09%, b by 0.13% and c by 0.77%.", "The integral of the spin density's size, which is 0.40 μB per atom, changes by −0.52% when squeezed and by +0.51% when stretched, so d ln m/d ln V is 0.26.", "Its elastic constants didn't settle whether the structure is mechanically stable, and these results are for it with its symmetry kept.", "The remaining notes are on the crystal's structure and ground state.", "The magnetic order is undecided, since the lowest states are too close to rank with confidence.", "The crystal comes out as a metal with its U, which suits insulators: a U favours moments, and an order of charges or orbitals that would open a gap can be missed."]}, "run_times": {"this_property": ["r²SCAN+U relaxation in a fixed cell, 7 runs (56 atoms, 150 k-points, spin-polarised): from 91 s (2 steps) to 15 min (11 steps) on 16 vCPUs, summing to 65 min."]}}